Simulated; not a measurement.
{"formula": "In3HfF7", "space_group": "Cm", "property": "band gap under pressure", "method": {"name": "r²SCAN, from cells of slightly less and more volume with the shape and atoms relaxed, at 0 K", "program": "dft", "known_error": "In our tests of r²SCAN on nine mostly stiff crystals without moments, the gap's dE/d ln V was on average 1.0 eV from the measured one and its dE/dP 7 meV per GPa, though a soft crystal's error per GPa can be many times that."}, "notes": ["The slopes leave out spin–orbit coupling, which can change them.", "The remaining notes are on the crystal's structure and ground state.", "The gap of a halide in r²SCAN is typically 25 to 35% too narrow, by our tests."], "caution": "Some of these results are doubtful; see the notes after them.", "values": {"gap_slope_with_pressure_meV_per_GPa": null, "gap_slope_with_log_volume_eV": 2.77, "least_direct_gap_slope_with_log_volume_eV": 1.46, "hydrostatic_bulk_modulus_GPa": null}, "structure": {"cell": {"a": 8.403, "b": 8.125, "c": 7.126, "beta": 115.85}, "sites": [["In", "2a", 0, 0, 0], ["In", "4b", 0.0186, 0.2328, 0.5339], ["Hf", "2a", 0.5447, 0, 0.1023], ["F", "2a", 0.018, 0, 0.3307], ["F", "2a", 0.4137, 0, 0.2831], ["F", "2a", 0.6963, 0, 0.9519], ["F", "4b", 0.197, 0.3234, 0.3047], ["F", "4b", 0.3905, 0.1781, 0.9299]], "relaxed_in": "r²SCAN", "starting_structure": "a calculated one from the Alexandria database"}, "ground_state": {"method": "r²SCAN", "program": "dft", "energy_above_hull_meV_per_atom": 56, "band_gap_eV": 2.66, "band_gap_with_spin_orbit_eV": 2.64, "magnetic_order": "none"}, "notes_on_the_results": {"notes": ["With 2% less and more volume (steps of 0.02 in ln V), and the shape and atoms relaxed, the pressure changes by +0.28 and −0.21 GPa, which is a bulk modulus of 12.4 GPa. Each 1% of volume changes a by 0.35%, b by 0.04% and c by 0.59%, and the angles too. Since layers, chains and molecules are too easily squeezed without dispersion forces, that modulus can't be trusted, and nor can a slope per GPa, so neither counts as a result.", "The r²SCAN gap changes by −56 meV when squeezed and by +55 meV when stretched, so dE/d ln V is 2.77 eV and dE/dP is −223.1 meV per GPa.", "The least direct gap changes by −30 meV when squeezed and by +28 meV when stretched, so its dE/d ln V is 1.46 eV and its dE/dP is −117.3 meV per GPa.", "A small strain leads to a lower energy, so the structure may be unstable, and these results are for it with its symmetry kept.", "The remaining notes are on the crystal's structure and ground state.", "The crystal's relaxation moved far from the starting structure."]}, "run_times": {"this_property": ["r²SCAN relaxation in a fixed cell, 7 runs (11 atoms, 175 k-points): from 13 s (1 step) to 33 s (5 steps) on 16 vCPUs (AMD EPYC), summing to 2.8 min.", "r²SCAN single point with band energies, 3 runs (11 atoms, 45 k-points, bands at 62 k-points): 22 to 24 s each on 4 vCPUs (AMD EPYC), summing to 69 s.", "Together these used 50 vCPU-minutes."]}}